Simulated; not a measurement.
{"property": "capture of carriers at a defect's level", "host": "β-Ga₂O₃", "formula": "Ga2O3", "space_group": "C2/m", "defect": "Al on a site of Ga next to N on a site of O", "symbol": "Al_Ga–N_O", "level": "(+3/+2)", "method": "Every value is calculated by DFT, and not measured, in a plane-wave PAW program. The cell has 170 sites, on r²SCAN's lattice. Each charge's start came from a search of many sites, shapes and spins in r²SCAN and HSE06, on an earlier build. HSE06 relaxed those starts. To find two states that a downhill path joins, one charge's structure is then given the other charge and relaxed. There is no spin–orbit coupling, dispersion term, vibrational entropy or narrowing of the gap by vibrations.", "no_result_in_HSE06": "When the lowest Al_Ga–N_O(+3) was given an electron, a carrier stayed spread over the cell as it relaxed. When the lowest Al_Ga–N_O(+2) was given a hole, it relaxed to a state 2.10 eV above the lowest Al_Ga–N_O(+3), which lies on site 1 of Ga's 2 kinds (4 O at a mean 1.84 Å in the crystal) and site 1 of O's 3 kinds (3 Ga at a mean 1.91 Å in the crystal). No two localised states with their level in the gap were obtained. So it has no curves, which doesn't show that the real defect lacks this level.", "run_times": ["HSE06 relaxation and search for lower electronic states in the DFT code, 4 runs (170 atoms): 21 to 65 s each on one H100."]}